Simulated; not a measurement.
{"what": "The passage of one Mn atom through monolayer 1H-MoTe₂ with no defect.", "series": ["Metals through monolayer 1H-MoTe₂ with no defect (the metal changes)", "Mn through openings in monolayer 1H-MoTe₂ (the opening changes)", "Mn through sheets with no defect (the sheet changes)"], "method": "Plane-wave PAW DFT in our DFT code, with a smooth cutoff about 480 eV, Gaussian smearing of 0.01 eV, a dipole correction and a search for lower electronic states at each minimum and top. Structures, and every value that names no other method, are from r²SCAN+rVV10 on Γ alone, at its own lattice constant. The values of HSE06+rVV10, rev-vdW-DF2, RPBE are single points at those structures, and not their own minima or saddles. HSE06's rVV10 has our DFT code's own fitted damping. RPBE has no dispersion. VASP 6.6.1 repeated r²SCAN+rVV10's single points with its own PAW datasets, at 600 eV. Each value under energies includes the change that r²SCAN+rVV10 gave on a Γ-centred 3×3 k-mesh. The periodic cell is neutral, with one guest, and the sheet free-standing, with no substrate, metal film or field. Energies are static, with no zero-point or thermal terms, and with collinear spin and no spin–orbit coupling.", "search": "The learned potential PET-MAD-S 1.6 proposed the structures: it dropped the atom on up to ten spots of each face (or of one, where they're alike) and put it at 16 random places in the sheet, all within 2.6 Å of the cell's middle. The minima and tops given here were then relaxed in r²SCAN+rVV10, with every atom free and the cell fixed, the tops by a climbing elastic band. The atom was also dropped on any of the usual sites that those lacked in r²SCAN+rVV10 itself. The path is the lowest over all those hops, which may be joined through copies by symmetry. Hops that looked far lower than the highest weren't climbed. No path was tried on which the atom stays behind in place of one of the sheet's, so a lower route may exist.", "lab_check": "The barriers are unchecked, as we found no measured one for a metal's passage through a known opening. Against related measurements, mostly on supported sheets or bulk crystals, r²SCAN+rVV10 missed two of our marks. Taking a top under the free atom's energy plus 0.3 eV as passable, it gave 4 of 5 reported outcomes (3 of them inferred with DFT's help), but not the only one that was blocked, Au at bilayer silica. For K on graphene it gave a binding 46% (0.46 eV) stronger, and a height just over 7% lower, than those on graphite, against marks of 25% and 7%. It met our marks on 6 bond lengths in graphene's holes (1.2% off on average; 4 are EXAFS fits of N-doped carbon powders) and on adatoms' sites and magnetism (5 of 6 right, but not Co's site).", "known_errors": "The search can miss a lower path or minimum. A second one, with other random starts and twice the effort, moved 5 of 58 random cases' barriers by over 0.1 eV: one down by 0.4 eV (53%), and four up by 8 to 14%. Another learned potential led DFT to a barrier over 0.1 eV lower in 2 of 27 (by 4 to 5%), and to such a deeper minimum in 1 of 28 (by 7% of its binding). Cells about twice as large moved 10 barriers by 0.05 eV on average (1.5% of their mean, but 45% of the smallest), and their binding energies by up to 7%, though the cases that depend most on the k-mesh weren't among them. In 4 cases VASP, on the same structures, differed by up to 0.02 eV in the barrier (at most 8%) and up to 0.13 eV in the binding energy (29% of that one).", "definitions": "A minimum counts if the guest has pulled none of the sheet's atoms from its place, or else only where no other was found. A landing is the lowest such one that an atom dropped from that side relaxed into, which can lie within the sheet, or at which the proposed paths stopped at over 2.3 Å from the middle on that side, if the way from there has the same top. A barrier is the path's top over that landing, so it leaves out the energy to get away again afterwards. The binding energy is the free atom's and the empty sheet's, less that of the deepest minimum that counts, which needn't lie on the path. A height is over the sheet's middle plane, as that lies about the atom. The solid metal is Mn started in its antiferromagnetic γ form, which in r²SCAN+rVV10 slides to bcc.", "empty_sheet": {"cell": "Mo21Te42", "unstrained_lattice_constant_A": 3.54, "faces_are_alike": true, "widest_straight_channel_radius_to_the_nuclei_A": 2.04, "cell_moment_muB": {"r²SCAN+rVV10": 0.0, "HSE06+rVV10": 0.0, "rev-vdW-DF2": 0.0, "RPBE": 0.0, "r²SCAN+rVV10 in VASP": 0.0}, "highest_filled_and_lowest_empty_level_from_the_upper_vacuum_eV": {"r²SCAN+rVV10": [-5.07, -3.9], "HSE06+rVV10": [-5.31, -3.77]}}, "free_atom_moment_muB": {"r²SCAN+rVV10": 5.0, "HSE06+rVV10": 5.0, "rev-vdW-DF2": 5.0, "RPBE": 5.0, "r²SCAN+rVV10 in VASP": 5.0}, "outcome": "A trap lies on the path, out of which the atom has to climb about 2.6 eV in r²SCAN+rVV10, more than the barrier from above.", "energies": {"barrier_from_above_eV": {"r²SCAN+rVV10": 1.03, "HSE06+rVV10": 1.13, "rev-vdW-DF2": 0.66, "RPBE": 0.82, "r²SCAN+rVV10 in VASP": 1.05}, "binding_energy_eV": {"r²SCAN+rVV10": 2.43, "HSE06+rVV10": 1.84, "rev-vdW-DF2": 2.87, "RPBE": 2.06, "r²SCAN+rVV10 in VASP": 2.4}, "top_over_the_free_atom_eV": {"r²SCAN+rVV10": 0.18, "HSE06+rVV10": 0.42, "rev-vdW-DF2": 0.08, "RPBE": 0.64, "r²SCAN+rVV10 in VASP": 0.19}, "top_over_the_deepest_minimum_eV": {"r²SCAN+rVV10": 2.61, "HSE06+rVV10": 2.26, "rev-vdW-DF2": 2.95, "RPBE": 2.7, "r²SCAN+rVV10 in VASP": 2.6}, "deepest_minimum_over_the_solid_metal_eV": {"r²SCAN+rVV10": 1.02}, "top_over_the_solid_metal_eV": {"r²SCAN+rVV10": 3.63}}, "agreement": {"barrier_from_above": "The 4 functionals span 0.47 eV (46% of r²SCAN+rVV10's value), and agree on the sign.", "binding_energy": "The 4 functionals span 1.03 eV (42% of r²SCAN+rVV10's value), and agree on the sign.", "top_over_the_free_atom": "The 4 functionals span 0.56 eV (311% of r²SCAN+rVV10's value), and agree on the sign."}, "landing_from_above": {"height_A": 3.59, "nearest_neighbours_A": {"Te": [2.81, 2.81, 2.81]}, "guest_hirshfeld_moment_muB": 5.33, "guest_bader_charge_e": 0.6, "largest_move_of_a_sheet_atom_A": 0.08, "cell_moment_muB": {"r²SCAN+rVV10": 5.0, "HSE06+rVV10": 5.0, "rev-vdW-DF2": 5.0, "RPBE": 5.0, "r²SCAN+rVV10 in VASP": 5.0}, "highest_filled_and_lowest_empty_level_from_the_upper_vacuum_eV": {"r²SCAN+rVV10": [-3.95, -3.79], "HSE06+rVV10": [-4.24, -3.68]}}, "deepest_minimum": {"height_A": -0.0, "nearest_neighbours_A": {"Mo": [2.4, 2.4, 2.4], "Te": [2.7, 2.7, 2.7, 2.7, 2.7, 2.7]}, "guest_hirshfeld_moment_muB": 2.63, "guest_bader_charge_e": 0.43, "largest_move_of_a_sheet_atom_A": 0.36, "cell_moment_muB": {"r²SCAN+rVV10": 3.0, "HSE06+rVV10": 3.0, "rev-vdW-DF2": 3.0, "RPBE": 3.0, "r²SCAN+rVV10 in VASP": 3.0}, "highest_filled_and_lowest_empty_level_from_the_upper_vacuum_eV": {"r²SCAN+rVV10": [-4.52, -3.98], "HSE06+rVV10": [-4.72, -3.92]}}, "top_of_the_path": {"height_A": 2.42, "nearest_neighbours_A": {"Te": [2.41, 2.47, 2.52], "Mo": [2.89]}, "guest_hirshfeld_moment_muB": 3.88, "guest_bader_charge_e": 0.69, "largest_move_of_a_sheet_atom_A": 0.48, "cell_moment_muB": {"r²SCAN+rVV10": 5.0, "HSE06+rVV10": 5.0, "rev-vdW-DF2": 3.0, "RPBE": 3.0, "r²SCAN+rVV10 in VASP": 5.0}, "highest_filled_and_lowest_empty_level_from_the_upper_vacuum_eV": {"r²SCAN+rVV10": [-4.26, -3.79], "HSE06+rVV10": [-4.43, -3.65]}, "energy_of_bending_the_sheet_alone_eV": 1.54}, "path": {"about": "From above to below, in r²SCAN+rVV10, without the finer mesh. Energies count from the landing from above, and the images' include the smearing's entropy.", "steps": [{"minimum_eV": 0.0, "height_A": 3.59, "nearest_neighbours_A": {"Te": [2.81, 2.81, 2.81]}}, {"hop": "climbed", "top_eV": 1.05, "images_height_A": [3.59, 3.86, 3.78, 3.37, 2.42, 1.47, 0.62, -0.0], "images_eV": [0.0, 0.23, 0.19, 0.35, 1.05, 0.39, -0.96, -1.52], "images_cell_moment_muB": [5.0, 5.0, 5.0, 5.0, 5.0, 3.0, 3.0, 3.0]}, {"minimum_eV": -1.52, "height_A": -0.0, "nearest_neighbours_A": {"Mo": [2.4, 2.4, 2.4], "Te": [2.7, 2.7, 2.7, 2.7, 2.7, 2.7]}}, {"hop": "a copy of another by symmetry", "top_eV": 1.05, "images_height_A": [0.0, -0.62, -1.47, -2.42, -3.37, -3.78, -3.86, -3.59], "images_eV": [-1.52, -0.96, 0.39, 1.05, 0.35, 0.19, 0.23, 0.0], "images_cell_moment_muB": [3.0, 3.0, 3.0, 5.0, 5.0, 5.0, 5.0, 5.0]}, {"minimum_eV": 0.0, "height_A": -3.59, "nearest_neighbours_A": {"Te": [2.81, 2.81, 2.81]}}]}, "structures": {"about": "Cartesian positions in Å, from r²SCAN+rVV10, of the guest and of 24 of the sheet's atoms about its way.", "cell": [[15.928, 3.065, 0.0], [-10.619, 12.261, 0.0], [0.0, 0.0, 18.0]], "empty": ["Mo 0.00 2.04 0.00", "Te 1.77 1.02 1.80", "Te 1.77 1.02 -1.80", "Mo -1.77 5.11 0.00", "Te 0.00 4.09 1.80", "Te 0.00 4.09 -1.80", "Mo 3.54 2.04 0.00", "Mo 1.77 5.11 0.00", "Te -3.54 -2.04 1.80", "Te -3.54 -2.04 -1.80", "Te -5.31 1.02 1.80", "Te -5.31 1.02 -1.80", "Mo 0.00 -4.09 0.00", "Mo -1.77 -1.02 0.00", "Te 0.00 -2.04 1.80", "Te 0.00 -2.04 -1.80", "Mo -3.54 2.04 0.00", "Te -1.77 1.02 1.80", "Te -1.77 1.02 -1.80", "Te -3.54 4.09 1.80", "Te -3.54 4.09 -1.80", "Mo 1.77 -1.02 0.00", "Te 3.54 -2.04 1.80", "Te 3.54 -2.04 -1.80"], "landing_from_above": ["Mn 0.00 2.04 3.64", "Mo 0.00 2.04 0.07", "Te 1.84 0.98 1.80", "Te 1.76 1.03 -1.74", "Mo -1.82 5.12 0.01", "Te 0.00 4.16 1.80", "Te 0.00 4.08 -1.74", "Mo 3.57 2.09 0.01", "Mo 1.83 5.12 0.01", "Te -3.55 -2.07 1.79", "Te -3.53 -2.05 -1.80", "Te -5.33 1.02 1.79", "Te -5.30 1.03 -1.80", "Mo 0.00 -4.08 -0.01", "Mo -1.75 -1.08 0.01", "Te 0.00 -2.08 1.82", "Te 0.00 -2.05 -1.81", "Mo -3.58 2.09 0.01", "Te -1.84 0.98 1.80", "Te -1.76 1.03 -1.74", "Te -3.57 4.11 1.82", "Te -3.55 4.09 -1.81", "Mo 1.75 -1.07 0.01", "Te 3.55 -2.07 1.79", "Te 3.53 -2.04 -1.80"], "deepest_minimum": ["Mn 0.00 0.00 0.00", "Mo -0.01 2.40 0.00", "Te 1.79 1.04 1.74", "Te 1.79 1.04 -1.74", "Mo -1.75 5.14 0.00", "Te 0.00 4.24 1.90", "Te 0.00 4.24 -1.90", "Mo 3.59 2.08 0.00", "Mo 1.75 5.15 0.00", "Te -3.67 -2.12 1.90", "Te -3.67 -2.12 -1.90", "Te -5.33 1.00 1.80", "Te -5.33 1.00 -1.80", "Mo 0.01 -4.15 0.00", "Mo -2.08 -1.21 0.00", "Te 0.01 -2.07 1.74", "Te 0.01 -2.07 -1.74", "Mo -3.60 2.07 0.00", "Te -1.80 1.03 1.74", "Te -1.80 1.03 -1.74", "Te -3.53 4.09 1.80", "Te -3.53 4.09 -1.80", "Mo 2.08 -1.19 0.00", "Te 3.67 -2.12 1.90", "Te 3.67 -2.12 -1.90"], "top_of_the_path": ["Mn -0.10 0.17 2.56", "Mo 0.17 1.84 0.21", "Te 2.16 1.01 1.99", "Te 1.81 0.98 -1.72", "Mo -1.85 5.23 0.01", "Te -0.05 4.08 1.79", "Te -0.06 3.95 -1.62", "Mo 3.59 2.07 0.00", "Mo 1.78 5.10 0.01", "Te -3.59 -2.07 1.86", "Te -3.45 -2.00 -1.73", "Te -5.46 1.03 1.78", "Te -5.35 1.00 -1.88", "Mo 0.00 -4.17 0.01", "Mo -1.78 -1.01 0.17", "Te 0.08 -2.24 1.89", "Te 0.01 -2.00 -1.64", "Mo -3.76 2.11 -0.04", "Te -2.19 1.19 1.95", "Te -1.76 1.05 -1.59", "Te -3.63 4.17 1.77", "Te -3.55 4.13 -1.84", "Mo 1.89 -1.02 0.12", "Te 3.65 -2.10 1.84", "Te 3.53 -2.02 -1.79"]}, "run_times": ["relaxation with r²SCAN+rVV10 in our DFT code (3 atoms): 9 s on 8 vCPUs (AMD EPYC).", "starting structures, relaxed by the learned potential PET-MAD-S 1.6 (63 atoms): 33 s on 4 vCPUs (AMD EPYC).", "r²SCAN+rVV10 relaxations in our DFT code, with searches for lower electronic states, 8 runs (63 to 64 atoms): 117 to 1,552 s each on 16 vCPUs (AMD EPYC, Intel Xeon).", "a search for resting places and paths, by the learned potential PET-MAD-S 1.6 (64 atoms): 102 s on 8 vCPUs (AMD EPYC).", "r²SCAN+rVV10 climbing elastic band in our DFT code, with a search for lower electronic states at its top (64 atoms): 3,618 s on 16 vCPUs (AMD EPYC).", "single points in our DFT code, with searches for lower electronic states, by r²SCAN+rVV10, rev-vdW-DF2, RPBE, 5 runs (1 to 64 atoms): 38 to 2,219 s each on 16 vCPUs (AMD EPYC, Intel Xeon).", "HSE06+rVV10 single point in our DFT code, started from r²SCAN+rVV10's, with searches for lower electronic states, 5 runs (1 to 64 atoms): 14 to 200 s each on one H200.", "single points in our DFT code, with searches for lower electronic states, by r²SCAN+rVV10 (63 atoms): 312 s on 16 vCPUs (AMD EPYC).", "r²SCAN+rVV10 relaxation of the solid metal in our DFT code (2 atoms): 13 s on 8 vCPUs (AMD EPYC)."]}